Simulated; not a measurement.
{"step": "Ir(Me-amd)(CO)2* → Ir(CO)2* + Me-amd*", "covered_by": "CH3*, 10 in the cell, or 6.2 a nm²", "abbreviations": {"Me-amd": "N,N'-dimethylacetamidinate, C4H9N2"}, "face": "Ir(111)", "about": "Part of a network of reactions for the thermal atomic layer deposition of Ir on itself. The slab was cut from the crystal at rev-vdW-DF2's lattice (a = 3.859 Å), and is 11.1 Å thick, with its lowest 67% of atoms held. In rev-vdW-DF2's tests of this slab with Cl, CO and an adatom, a finer k-mesh than the energies' moved an energy of adsorption by up to 0.02 eV (1.0%), a wider cell (where the site was the same) by 0.05 eV (2.3%), and more held layers by 0.06 eV (2.9%), where the percentages are of those energies' mean size.", "method": "Plane-wave PAW DFT in our DFT code. rev-vdW-DF2 made the structures and vibrations, from starts that learned potentials proposed, and r²SCAN+rVV10, optB88-vdW and RPBE are single points on those structures. optB88-vdW is close kin to rev-vdW-DF2, so their agreement shows little. RPBE has no dispersion, so it binds large fragments too weakly, to the slab and to each other. A star marks what is adsorbed. Energies are electronic, with no zero-point energy unless they say so. PET-MAD ran with D3 dispersion. The slab is Ir150, with its lowest 100 atoms held, in a cell of 1.61 nm² by 30 Å, with a dipole correction. Its k-mesh is 2×2 shifted for structures and 3×3 shifted for energies, which are extrapolated from a Gaussian smearing of 0.2 eV. Each energy had a search for lower electronic states. rev-vdW-DF2's also tested for a magnet, and the other methods have spin only where it found one. In a bond or a structure the slab's atoms are marked (s) and the layer's (l), and z is from the slab's highest atom under the layer alone. Atoms count as bonded within 1.22 times the sum of their covalent radii plus 0.1 Å, and hollows of different stacking aren't told apart. Wavenumbers are with the slab held still, so by the reduced mass the stretch of a bond to one of its atoms is too low, by up to about half where that atom is much the lighter. The layer is held still too, so the stretch of a heavy atom's bond to one of its light atoms can be several times too low. The layer's copies are spectators, and whatever the equation names is added to them. Every structure has that same count, which stay whole on the slab but are arranged anew, and its energy is taken against the layer alone, as its own search arranged it, which needn't be the lowest way. What is added can squeeze the spectators into the rest of a small cell, which can cost more than on a wide face at this coverage. Only a metal atom that is added, bare or in a complex, may bond to spectators, and not if one of its ligands is their like. Any other bond to one counts as another species, and so as another step. Whether such a layer would form, or last at a process's temperature, isn't tested here. Each reactant and product is at its lowest found, in a cell of its own with the whole layer. But Ir(Me-amd)(CO)2* was sought by landing the free molecule, so a lower form may lie behind a barrier. A path may pass through such a form, and the values still count from the given one.", "the_layer_alone_in_rev-vdW-DF2": {"copies_by_their_bonds": {"C to 1 Ir": 10}}, "search": "The learned potential PET-MAD began 32 scans, tried tops in 96 further arrangements of the spectators, and refined the lowest. Another search began from a low pose of Ir(Me-amd)(CO)2* that DFT had relaxed. DFT tried only the lowest few paths, and a lower one may exist. Moves between sites, of the spectators too, are taken to be faster than the step.", "known_errors": ["Against 15 barriers of small molecules on Ru, Rh, Ir and NiAl, derived from measurements (three are those of functionals that match molecular beams, one of them RPBE), the mean absolute error was 0.41 eV (46% of the mean size) in rev-vdW-DF2, 0.50 (55%) in r²SCAN+rVV10, 0.35 (39%) in optB88-vdW and 0.16 (18%) in RPBE. On average rev-vdW-DF2 put the 7 from the gas 0.56 eV (77%) too low, the 5 splittings on the surface 0.29 eV (31%) too low and the 3 recombinations 0.28 eV (22%) too high. In rev-vdW-DF2, 29 differences between them of over 0.2 eV (0.87 on average) were 58% off, and 86% had the right sign. So rev-vdW-DF2 missed our pass mark (0.2 eV and 25%, with differences under 50% off and 85% right in sign). RPBE met it. Trends between faces are barely tested. No measured case had a halogen, a precursor or a large ligand, or was on Mo or a silicide.", "In all 26 whole reactions that were checked against tabulated enthalpies (of metal halides, carbonyls and RuO₄), all four methods put the way from the gaseous precursor to the film too far uphill, by a mean 1.6 to 1.9 eV a molecule (47% to 57% of the mean size). Their spread doesn't show this error, and how it's shared among the steps is unknown.", "That check is of clean faces. Among spectators only two values were checked, water's binding among O on Ru and CO's barrier to burning among O on Rh (with 0.44 of a layer, against the measured 0.5), and the mean absolute error was 0.18 eV (20% of the mean size) in rev-vdW-DF2, 0.33 (37%) in r²SCAN+rVV10, 0.18 (21%) in optB88-vdW and 0.27 (30%) in RPBE. These are too few for a pass.", "A lower arrangement may exist. A fragment that is no step's reactant has seldom had such a start.", "Of 161 random states and tops on covered faces, a search twice as long from another seed found one lower by over 0.1 eV for 29 (18%), by 1.12 eV at most, and only a higher one for 25. It found one for 1 of the 2 that had none.", "In 14 random cases with no spin in the narrower cells, VASP's r²SCAN+rVV10 gave the saddles' heights over their two ends within 0.008 eV of this program's on average (1.0% of their mean size), and 0.04 eV at worst."], "outcome": "The top is a saddle that was converged on DFT's forces, with a negative curvature along its mode. DFT relaxations from its two sides gave the structures before and after it. Those could stop at 0.05 eV/Å, so either may be a shelf and no true minimum. The saddle's mode hardly changes the reacting Ir–N distance, so it's mainly another motion, such as a turn, a slide or an approach to the slab.", "top_above_the_reactants_eV": {"covered": {"rev-vdW-DF2": 1.19, "r²SCAN+rVV10": 1.01, "optB88-vdW": 1.36, "RPBE": 1.94, "range": "0.93 eV, 68% of their mean size (0.35 eV without RPBE)"}, "clean": {"rev-vdW-DF2": 0.31, "r²SCAN+rVV10": 0.24, "optB88-vdW": 0.33, "RPBE": 0.81}}, "top_above_the_free_molecule_eV": {"covered": {"rev-vdW-DF2": -0.59, "r²SCAN+rVV10": -1.38, "optB88-vdW": -0.44, "RPBE": 3.1, "range": "4.48 eV, 325% of their mean size (0.94 eV without RPBE)", "signs": "differ, but only by RPBE's"}, "clean": {"rev-vdW-DF2": -3.08, "r²SCAN+rVV10": -3.71, "optB88-vdW": -3.03, "RPBE": -0.65}}, "entrance": {"about": "A rough estimate of what it costs to get through the layer. PET-MAD pressed the molecule through the layer onto the slab and lifted it off in several ways, and DFT relaxed only the highest point of the lowest one or two, with the height of its centre held and springs that keep its bonds from stretching far, which can raise it. A point whose layer then moved by over 0.8 Å is passed over, so the easiest way in may be lower. It lay 2.7 Å from the slab. That is no saddle, it includes any rearranging of the layer, and the factor has no entropy. The layer moved by up to 0.3 Å in that relaxation, so a point further in may lie higher.", "above_the_free_molecule_eV": {"rev-vdW-DF2": 0.4, "r²SCAN+rVV10": -0.15, "optB88-vdW": 0.42, "RPBE": 3.01, "range": "3.16 eV, 318% of their mean size (0.57 eV without RPBE)", "signs": "differ"}, "°C": [200, 300, 400], "log10_Boltzmann_factor": {"rev-vdW-DF2": [-4.3, -3.5, -3.0], "r²SCAN+rVV10": [0.0, 0.0, 0.0], "optB88-vdW": [-4.5, -3.7, -3.2], "RPBE": [-32.0, -26.4, -22.5], "range": [32.0, 26.4, 22.5], "range_without_RPBE": [4.5, 3.7, 3.2]}}, "rates": {"about": "By transition-state theory, at kT/h over the highest in free energy of the top and the two sides, with no tunnelling, diffusion or count of equivalent paths. Where two fragments meet, a constant is per site, and is to be multiplied by both coverages. The adsorbate's atoms vibrate harmonically on a rigid slab, with imaginary modes and those under 50 cm⁻¹ raised to that, which understates the entropy of what is loosely bound. They leave out the layer's own vibrations and the entropy of its arrangements. The products apart have no energy here, so no rise to them is counted.", "°C": [200, 300, 400], "forward": {"rev-vdW-DF2_zero_point_change_to_the_top_eV": 0.01, "rev-vdW-DF2_prefactor_over_the_top_at_300_°C_per_s": "4.0e+11", "log10_rate_constant_per_s": {"rev-vdW-DF2": [-1.2, 1.0, 2.6], "r²SCAN+rVV10": [0.7, 2.6, 3.9], "optB88-vdW": [-2.9, -0.4, 1.4], "RPBE": [-9.1, -5.5, -3.0], "range": [9.8, 8.1, 6.9], "range_without_RPBE": [3.6, 3.0, 2.5]}}, "from_the_gas": {"about": "Of an ideal gas that is trapped at every collision, and then either leaves or takes this step, on 15 sites a nm². It assumes a free way to where the path begins, which may be a ready hole in the layer, so the real chance may be orders of magnitude lower, as by the entrance's factor.", "collisions_per_site_and_s_at_10_Pa": [4400.0, 4000.0, 3700.0], "log10_chance_per_collision_if_the_way_in_is_free": {"rev-vdW-DF2": [-3.9, -4.9, -5.5], "r²SCAN+rVV10": [0.0, 0.0, -0.1], "optB88-vdW": [-5.5, -6.2, -6.6], "RPBE": [-43.3, -37.4, -33.2], "range": [43.3, 37.4, 33.1], "range_without_RPBE": [5.5, 6.2, 6.5]}}}, "in_rev-vdW-DF2": {"apart": {"Ir(Me-amd)(CO)2*": "Ir to 3 Ir; C to 1 Ir"}, "along_the_path": {"before": {"eV_against_the_top_on_the_structures_mesh": -1.18, "parting_Ir1–N6_Å": 2.18, "bonded": "Ir to 3 Ir; C to 1 Ir"}, "top": {"eV_against_the_top_on_the_structures_mesh": 0.0, "parting_Ir1–N6_Å": 2.09, "bonded": "Ir to 3 Ir; N to 1 Ir; C to 1 Ir"}, "after": {"eV_against_the_top_on_the_structures_mesh": -0.95, "parting_Ir1–N6_Å": 3.34, "bonded": "Ir to 3 Ir; N to 1 Ir (×2); C to 1 Ir"}}, "at_the_top": {"bonds_to_the_slab_Å": {"Ir1–Ir(s)": [2.55, 2.67, 2.92], "N12–Ir(s)": [2.14], "C17–Ir(s)": [2.0]}, "own_bonds_Å": {"Ir1–N6": 2.09, "C2–N6": 1.47, "N6–C7": 1.36, "C7–C8": 1.51, "C7–N12": 1.34, "N12–C13": 1.47, "Ir1–C17": 1.99, "C17–O18": 1.19, "Ir1–C19": 1.84, "C19–O20": 1.17}, "bader_charge_e": -0.24, "bader_charges_e": {"Ir1": 0.49, "C2": 0.33, "N6": -1.01, "C7": 0.97, "C8": 0.01, "N12": -1.03, "C13": 0.3, "C17": 0.8, "O18": -1.11, "C19": 0.87, "O20": -1.11}, "work_function_eV": {"the_layer_alone": 4.96, "with_it": 4.46}, "wavenumbers_cm-1": "57i 48 74 86 95 97 129 136 150 162 170 229 234 275 293 306 320 381 395 408 427 444 460 485 498 511 525 532 617 793 945 990 1011 1064 1079 1094 1101 1128 1315 1347 1350 1401 1406 1409 1426 1433 1443 1454 1458 1748 1921 2912 2921 2944 2978 2983 2997 3019 3074 3079", "to_the_nearest_spectators_Å": ["H4–H(l) 2.01", "H16–H(l) 2.11", "O18–H(l) 2.39"], "structure_Å": "Ir1 0.00 0.00 2.02; C2 -0.75 2.33 3.71; H3 -0.74 1.64 4.57; H4 -0.60 3.36 4.07; H5 -1.74 2.28 3.25; N6 0.25 1.96 2.71; C7 1.56 2.00 3.08; C8 1.89 2.25 4.53; H9 2.94 2.49 4.68; H10 1.29 3.09 4.90; H11 1.63 1.37 5.15; N12 2.54 1.75 2.20; C13 3.71 1.12 2.83; H14 4.37 1.84 3.33; H15 3.39 0.36 3.57; H16 4.30 0.62 2.05; C17 -1.99 -0.06 1.93; O18 -2.82 0.04 2.77; C19 0.28 -1.04 3.52; O20 0.41 -1.71 4.47; Ir(s) -1.68 -0.29 -0.04; Ir(s) 1.25 -0.33 -0.18; Ir(s) -0.19 2.10 0.00; Ir(s) 2.54 2.03 0.08; H(l) -1.13 4.58 2.57; H(l) 6.32 0.37 2.59; H(l) -4.01 2.04 2.21"}}, "notes": ["In RPBE the reactant lies above the free molecule at this structure, so barriers and rates from that state mean little there."], "run_times": ["a search for a fragment's layers with the learned potential PET-MAD (250 atoms): 11,348 s on 16 vCPUs (AMD EPYC).", "anneals by molecular dynamics, and relaxations with a learned potential, and not DFT (190 atoms): 142 s on one shared H100.", "relaxations with a learned potential, and not DFT (190 atoms): 3 s on one shared H100.", "rev-vdW-DF2 relaxation of a slab in our DFT code, 4 runs (190 atoms): 348 to 913 s each on 16 vCPUs (AMD EPYC, Intel Xeon).", "a run of our DFT code that needed more memory, 2 runs (190 atoms): 370 to 576 s each on 16 vCPUs (AMD EPYC).", "rev-vdW-DF2 single point on a slab in our DFT code, with a search for lower electronic states, 3 runs (190 to 210 atoms): 1,045 to 1,709 s each on 32 vCPUs (AMD EPYC, Intel Xeon).", "a search for a fragment's poses with the learned potential PET-MAD (170 atoms): 3,272 s on 16 vCPUs (AMD EPYC).", "a search for a step's saddles with the learned potential PET-MAD, 3 runs (170 to 210 atoms): 4,184 to 8,227 s each on 16 vCPUs (AMD EPYC, Intel Xeon).", "a search for a fragment's poses among spectators with the learned potential PET-MAD (210 atoms): 3,061 s on 16 vCPUs (AMD EPYC).", "rev-vdW-DF2 search for a saddle and its ends in our DFT code, with the learned potential PET-MAD choosing the steps, 2 runs (210 atoms): 3,333 to 6,944 s each on 16 vCPUs (AMD EPYC, Intel Xeon).", "r²SCAN+rVV10 single point on a slab in our DFT code, with a search for lower electronic states (190 atoms): 597 s on 16 vCPUs (AMD EPYC).", "optB88-vdW single point on a slab in our DFT code, with a search for lower electronic states (190 atoms): 308 s on 16 vCPUs (Intel Xeon).", "RPBE single point on a slab in our DFT code, with a search for lower electronic states (190 atoms): 218 s on 16 vCPUs (AMD EPYC).", "rev-vdW-DF2 single point on a slab in our DFT code, with a search for lower electronic states (190 atoms): 106 s on 16 vCPUs (Intel Xeon).", "r²SCAN+rVV10 single point on a slab in our DFT code, with a search for lower electronic states (210 atoms): 961 s on 32 vCPUs (Intel Xeon).", "optB88-vdW single point on a slab in our DFT code, with a search for lower electronic states (210 atoms): 151 s on 32 vCPUs (AMD EPYC).", "RPBE single point on a slab in our DFT code, with a search for lower electronic states (210 atoms): 194 s on 32 vCPUs (Intel Xeon).", "rev-vdW-DF2 force constants of an adsorbate by finite differences in our DFT code, 4 runs (210 atoms): 1,927 to 5,534 s each on 16 vCPUs (Intel Xeon)."]}